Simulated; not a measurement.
{"formula": "MgHg3Te4", "space_group": "P-43m", "property": "Bader charges", "method": {"name": "r²SCAN+rVV10, with Bader's analysis of the density", "program": "our DFT code", "known_error": "In our tests on over 100 crystals, our DFT code's and VASP's mean charges of an element differed by 0.01 e in the median, and by about 0.3 e at most, in perchlorates, where our DFT code's match a calculation with all the electrons."}, "notes": ["A Bader charge is not an oxidation state: in a salt it's usually smaller, and in an alloy it also counts how the atoms share the space.", "Our own script averages the atoms' charges, and gives any maximum of the density on a bond between two like atoms of a non-metal or metalloid to those atoms.", "The values leave out spin–orbit coupling.", "The remaining notes are on the crystal's structure and ground state.", "The ground state's two gaps alone don't show whether spin–orbit coupling has inverted the bands.", "With spin–orbit coupling a gap in r²SCAN+rVV10 is usually too narrow, unless the bands are inverted, so it needn't be nearer the real one than the gap without."], "caution": "The crystal's structure or ground state is in some doubt; see the notes after the results.", "structure": {"cell": {"a": 6.504}, "sites": [["Mg", "1a", 0, 0, 0], ["Hg", "3c", 0, 0.5, 0.5], ["Te", "4e", 0.2473, 0.2473, 0.2473]], "relaxed_in": "r²SCAN+rVV10", "starting_structure": "a calculated one, made by putting other elements into a structure from the Materials Project or the Crystallography Open Database and relaxing it with the learned potential PET-OMat"}, "values": {"mean_charges_e": {"Mg": 1.59, "Hg": 0.18, "Te": -0.54}, "mean_basin_volumes_Å3": {"Mg": 7.7, "Hg": 29.8, "Te": 44.5}}, "ground_state": {"method": "r²SCAN+rVV10", "program": "our DFT code", "energy_above_hull_meV_per_atom": 13, "magnetic_order": "none"}, "notes_on_the_results": {"notes": ["The remaining notes are on the crystal's structure and ground state.", "In r²SCAN+rVV10, a gap as narrow as this crystal's is often half the real one, or less."]}, "run_times": {"this_property": ["Our DFT code, r²SCAN+rVV10 single point with Bader charges (8 atoms, 128 k-points): 14 s on 4 vCPUs (AMD EPYC)."]}}